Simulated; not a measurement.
{"formula": "NaPuH2Br8", "space_group": "P-1", "property": "orbital make-up of the electronic states", "method": {"name": "r²SCAN+rVV10, with Löwdin's projections of the states", "program": "our DFT code", "known_error": "In our tests on 61 crystals, our DFT code and VASP agreed within 0.05 eV on a centre and 1 point on a share nine times in ten, but another choice of orbitals often changes a share by 10 to 60% of itself, and typically moves a centre by 0.1 eV, or by 0.3 for an early metal's d and 0.7 for a metal's p."}, "notes": ["Our DFT code projects the states on free atoms' orbitals, made orthogonal by Löwdin's method, and our own script averages over energy, so counts and shares are approximate.", "A shell's centre is the mean energy of the middle 80% of its filled states, over all its element's atoms, and its marks are the means around their 10% and 90% points. Its count includes its share of the bonds, so a formally empty shell has one too.", "Energies are from the valence-band top, and states are counted down to −12 eV, or −17 for Pu 6d and Br 4p. A shell may have gaps between its marks, so its centre is a mean and needn't be a level. Weight in a distant band can pull a mark far out, and the centre too.", "In reality the 5f states of Pu are much changed by spin–orbit coupling and by correlation, which are left out, so their figures are only a rough guide.", "The shares of the highest filled and the lowest empty state are means over any states that are degenerate with them. Those within 0.3 eV can differ, since a flatter band nearby can outweigh that state.", "The rest of the states lies in shells that aren't named, such as most elements' outer s, or in no orbital, as between the atoms. Most metals' empty p shells aren't projected on, so their neighbours' counts and shares take in part of that weight.", "The d shell of Pu is wide enough to take in part of the neighbours' states, so its weight in the filled states can be too high.", "These states are calculated without spin–orbit coupling, which would split Br 4p.", "The remaining notes are on the crystal's structure and ground state.", "A partly filled 5f shell has several states in r²SCAN, and a calculation can end in one that is up to 0.1 eV per atom above the lowest, with another gap and another ranking of the magnetic orders.", "r²SCAN puts the filled 5f levels of plutonium too high and the empty ones too low, so the real gap may be much wider than r²SCAN's, as it was by 1.5 to 2 eV in our tests of three dioxides.", "r²SCAN+rVV10 can choose the wrong magnetic order, or give one to a crystal that really has none."], "caution": "The crystal's structure or ground state is in some doubt; see the notes after the results.", "values": {"filled_shells": {"Pu 6d": {"electrons_per_atom": 2.5, "centre_eV": null, "lower_mark_eV": null, "upper_mark_eV": -1.4}, "Pu 5f": {"electrons_per_atom": 4.9, "centre_eV": -1.35, "lower_mark_eV": -1.9, "upper_mark_eV": -0.4}, "H 1s": {"electrons_per_atom": 0.5, "centre_eV": -4.69, "lower_mark_eV": -4.8, "upper_mark_eV": -4.5}, "Br 4p": {"electrons_per_atom": 5.2, "centre_eV": -1.31, "lower_mark_eV": -3.1, "upper_mark_eV": -0.3}}, "shares_within_0.3_eV_of_the_valence_band_top_percent": {"Br 4p": 93, "Pu 5f": 6, "the rest": 1}, "shares_within_0.3_eV_of_the_conduction_band_bottom_percent": {"Pu 5f": 67, "Br 4p": 31, "the rest": 2}, "shares_of_the_highest_filled_state_percent": {"Br 4p": 95, "Pu 5f": 4, "the rest": 1}, "shares_of_the_lowest_empty_state_percent": {"Pu 5f": 99, "Br 4p": 1, "the rest": 1}}, "structure": {"cell": {"a": 6.472, "b": 6.731, "c": 8.119, "alpha": 89.64, "beta": 89.58, "gamma": 85.15}, "sites": [["Na", "1a", 0, 0, 0], ["Pu", "1b", 0, 0, 0.5], ["H", "2i", 0.2628, 0.3353, 0.1831], ["Br", "2i", 0.2448, 0.8165, 0.268], ["Br", "2i", 0.2385, 0.304, 0.494], ["Br", "2i", 0.2436, 0.8179, 0.732], ["Br", "2i", 0.2734, 0.3277, 0.0058]], "relaxed_in": "r²SCAN+rVV10", "starting_structure": "a calculated one from the Alexandria database"}, "ground_state": {"method": "r²SCAN+rVV10", "program": "our DFT code", "energy_above_hull_meV_per_atom": 48, "magnetic_order": "antiferromagnetic"}, "notes_on_the_results": {"notes": ["Part of Pu 6d lies far down, among the s bands, which pull its lower mark down to −13.6 eV, and can pull its centre too, which comes out at −4.33 eV, so neither is given as a value.", "The remaining notes are on the crystal's structure and ground state.", "The ground state's moments on plutonium are the spins alone, without the orbital moments that spin–orbit coupling brings. The real moments on plutonium, and their order, may be quite different, or they may vanish."]}, "run_times": {"this_property": ["Our DFT code, r²SCAN+rVV10 single point with density of states (24 atoms, 48 k-points, 294-point k-mesh for the density of states, spin-polarised): 20 min on 16 vCPUs (Intel Xeon)."]}}